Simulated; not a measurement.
{"formula": "Ba2InUO6", "space_group": "I4/m", "property": "relaxed structure and formation energy", "method": {"name": "r²SCAN+U (U = 1 eV on uranium)", "program": "dft", "known_error": "On oxides and halides of Ce and uranium in our tests, it missed measured formation enthalpies by 0.04 eV per atom on average."}, "notes": ["A learned potential took the relaxation's first steps, and DFT finished it. No distortion of lower symmetry was looked for, except any that an order of spins or orbitals brings, so the crystal may be unstable against one.", "The values with spin–orbit coupling rest on a further run, with no atom moved and the spins started along c. All the others leave it out.", "The hull is built from a list of measured and predicted phases of these elements, in the same method. Most of those were relaxed by a learned potential and then loosely by DFT, which in a few left the potential's cell as it was.", "The energies of the metals with a U, and of O₂, F₂ and Cl₂, each have a shift that is fitted to measured formation enthalpies.", "A label such as O1 counts that element's sites, in the structure's order.", "Our list of phases has no other structure of this formula, so none was compared.", "The moments on uranium are the spins alone, without the orbital moment, which opposes the spin and is usually as large or larger. The real moments on uranium, and their order, may be quite different, or they may vanish.", "Uranium has no stable isotope, so this crystal is radioactive.", "Its gap is called direct or indirect in the zone of the magnetic cell, which is twice as large as the crystal's primitive cell and folds its bands.", "The formation energy isn't corrected for spin–orbit coupling.", "In our tests on UO₂, CeO₂ and CeF₃, the gap in r²SCAN+U was about 1 to 3 eV too narrow (against the measured gaps in Chen and Kaltsoyannis, J. Phys. Chem. C 126, 11426, 2022; Lukens et al., Chemical Science, 2023; and Itoh et al., Journal of Luminescence, 2009).", "With spin–orbit coupling a gap in r²SCAN+U is usually too narrow, so it needn't be nearer the real one than the gap without.", "r²SCAN+U can choose the wrong magnetic order, or give one to a crystal that really has none."], "caution": "Some of these results are doubtful; see the notes after them.", "structure": {"cell": {"a": 6.041, "c": 8.636}, "sites": [["Ba", "4d", 0, 0.5, 0.25], ["In", "2a", 0, 0, 0], ["U", "2b", 0, 0, 0.5], ["O", "4e", 0, 0, 0.2516], ["O", "8h", 0.2144, 0.2888, 0]], "relaxed_in": "r²SCAN+U (U = 1 eV on uranium)", "before_relaxation": {"source": "a calculated one from the Alexandria database", "space_group": "I4/m", "cell": {"a": 6.1, "c": 8.713}, "sites": [["Ba", "4d", 0, 0.5, 0.25], ["In", "2a", 0, 0, 0], ["U", "2b", 0, 0, 0.5], ["O", "4e", 0, 0, 0.2529], ["O", "8h", 0.2164, 0.2896, 0]]}}, "values": {"formation_energy_eV_per_atom": -3.11, "energy_above_hull_meV_per_atom": 0, "band_gap_eV": 2.63, "gap_is_direct": false, "least_direct_gap_eV": 2.64, "density_g_per_cm3": 7.62, "volume_Å3_per_atom": 15.76, "magnetic_order": "antiferromagnetic", "kind_of_order_is_decided_in_this_method": true, "net_moment_μB_per_formula_unit": 0.0, "band_gap_with_spin_orbit_eV": 2.45, "dimensions_of_bonding": 3, "is_polar": false, "nearest_neighbours_Å": {"U–O": 2.15, "In–O": 2.17, "Ba–O": 2.82}, "neighbours": {"Ba": "12 O (4 at 2.82, 4 at 3.02 and 4 at 3.27 Å) [BaO₁₂ cuboctahedron]", "In": "6 O at 2.17 Å [InO₆ octahedron]", "U": "6 O at 2.15 Å [UO₆ octahedron]", "O1": "1 U at 2.15 Å, 1 In at 2.17 Å and 4 Ba at 3.02 Å", "O2": "1 U at 2.15 Å, 1 In at 2.17 Å and 4 Ba (2 at 2.82 and 2 at 3.27 Å)"}, "shortest_distances_of_other_pairs_Å": {"Ba–In": 3.71, "Ba–U": 3.71}, "lowest_mixture_of_other_formulas": [{"formula": "Ba3In2UO9", "space_group": "Immm", "share_of_atoms": 0.638, "formation_energy_eV_per_atom": -2.874, "structure_is_from": "the Materials Project"}, {"formula": "Ba2U2O7", "space_group": "Imma", "share_of_atoms": 0.281, "formation_energy_eV_per_atom": -3.538, "structure_is_from": "the Materials Project"}, {"formula": "Ba3UO6", "space_group": "P2_1/c", "share_of_atoms": 0.064, "formation_energy_eV_per_atom": -3.296, "structure_is_by_analogy": true}, {"formula": "BaIn7", "space_group": "P4/mmm", "share_of_atoms": 0.017, "formation_energy_eV_per_atom": -0.326, "structure_is_by_analogy": true}], "energy_above_that_mixture_meV_per_atom": -66}, "notes_on_the_results": {"notes": ["Through its 12 O, Ba shares faces with 6 Ba, 4 In and 4 U, and corners with 12 Ba. Through its 6 O, In shares faces with 8 Ba, and corners with 6 U. Through its 6 O, U shares faces with 8 Ba, and corners with 6 In.", "The formation energy is relative to bcc Ba, tetragonal In, uranium's fitted energy and O₂'s fitted energy.", "The relaxed crystal is itself among the listed phases, one from Alexandria.", "Occupations of the f shells' natural orbitals, out of 1 for each spin, with U = 1 eV on uranium: U, majority 1.00, 0.22 × 3, 0.09 × 3 and minority 0.17 × 3, 0.09 × 3, 0.00. These 5f orbitals are found without spin–orbit coupling, which would mix them, so the real states are combinations of them.", "The electrons with a U may settle in several states, and this is the lowest that a search found in this cell."]}, "run_times": {"relaxation_and_ground_state": ["The learned potential PET-OMat, first guess at the structure, which DFT may not use (10 atoms): 7 s on 4 vCPUs (Intel Xeon).", "r²SCAN+U single point, 9 runs: from 8 s (10 atoms, 4×4×4 k-mesh, light settings) to 65 s (10 atoms, 6×6×6 k-mesh, spin-polarised) on 4 vCPUs (Intel Xeon), summing to 4.4 min.", "r²SCAN+U single point, 2 runs (20 atoms, spin-polarised): 10 s (32 k-points, light settings) and 37 s (108 k-points) on 16 vCPUs (Intel Xeon).", "r²SCAN+U search for the lowest filling of the orbitals, 2 runs (spin-polarised, light settings): 21 s (20 atoms, 8 k-points) and 90 s (10 atoms, 16 k-points) on 4 vCPUs (Intel Xeon).", "r²SCAN+U relaxation (10 atoms, 4×4×4 k-mesh, spin-polarised, 6 steps): 78 s on 4 vCPUs (Intel Xeon).", "r²SCAN+U single point with band energies, 4 runs (20 atoms, spin-polarised): from 14 s (108 k-points, bands at 30 k-points) to 42 s (108 k-points, bands at 54 k-points) on 16 vCPUs, summing to 95 s.", "r²SCAN+U+SOC single point with band energies, 2 runs (20 atoms, 36 k-points): 50 s (bands at 11 k-points) and 9.6 min (with a search for the band edges over many further k-points) on 16 vCPUs.", "Together these used 3.9 vCPU-hours."]}}